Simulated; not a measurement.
{"series": "Core levels after adsorption of the carboxylic acids, RCOOH, on bare Co(0001)", "what_changes": "the group R", "about": "These values are gathered from the members' own records, and the series may have further members that aren't given here. A pair of members is compared in the methods that have both. The methods disagree on it if two put it in opposite orders, each by more than any stated margin, and it's otherwise too close to tell if one is within that margin. Signs are counted likewise. A percentage is null where the mean size is within the margin. Agreement between methods doesn't show that they're right.", "quantities": [{"quantity": "O 1s binding energy from the Fermi level, in eV", "methods_and_checks": ["Plane-wave PAW DFT in VASP 6.6.1, as the difference of total energies with and without a core hole, corrected on a surface for the hole's periodic images. Each functional takes the same structure, which r²SCAN+rVV10 in our DFT code relaxed, mostly from a learned potential's proposal. Each element's binding energies are tied to one measured line, so the functionals' agreement on their size shows little, and it's their changes between members that test them. The runs have a frozen core, and on our test molecules r²SCAN's 2p shifts of Al, Si, P and S were on average 6 to 7% larger than all-electron PySCF's, by up to 0.6 eV, and some metals' were off by as large a share or more. A small shift whose initial- and final-state parts nearly cancel can be off by a larger one. A member with unlike atoms of an element gives the sort that its note names. Unless the quantity names an element, that atom can be of another element from one member to the next, as the one that binds comes first. Outside metals each face has its own zero, its vacuum level, so a change of binding energy between faces includes that of their potentials, and spectra wouldn't show it as it stands. Members can differ in their site and coverage, and their own records have the known errors."], "members": [{"member": "HCOOH", "note": "1s of O in HCOOH, bonded to C, and to Co of the surface", "r²SCAN": 532.05, "RPBE": 532.09, "PBEsol": 532.23}, {"member": "AcOH", "note": "1s of O in AcOH, bonded to C, and to 2 Co of the surface", "r²SCAN": 532.66, "RPBE": 532.62, "PBEsol": 532.8}, {"member": "EtCOOH", "note": "1s of O in EtCOOH, bonded to C, and to 2 Co of the surface; its sort is unchecked against measurements", "r²SCAN": 532.63, "RPBE": 532.57, "PBEsol": 532.74}, {"member": "tBuCOOH", "note": "1s of O in tBuCOOH, bonded to C, and to 2 Co of the surface; its sort is unchecked against measurements", "r²SCAN": 532.62, "RPBE": 532.56, "PBEsol": 532.72}, {"member": "CF3COOH", "note": "1s of O in CF3COOH, bonded to C, and to 3 Co of the surface; its sort is unchecked against measurements", "r²SCAN": 531.08, "RPBE": 531.13, "PBEsol": 531.32}], "agreement": {"margin": 0.1, "all methods": {"on_each_member's_sign": {"agree": 5, "disagree": 0}, "on_each_pair's_order": {"agree": 7, "disagree": 0, "too_close_to_tell": 3}}, "RPBE against r²SCAN": {"on_each_member's_sign": {"agree": 5, "disagree": 0}, "on_each_pair's_order": {"agree": 7, "disagree": 0, "too_close_to_tell": 3}, "mean_difference": -0.014, "mean_absolute_difference_as_percent_of_the_mean_size": 0.0, "mean_absolute_difference_in_changes_between_members_as_percent_of_their_mean_size": 8.6}, "PBEsol against r²SCAN": {"on_each_member's_sign": {"agree": 5, "disagree": 0}, "on_each_pair's_order": {"agree": 7, "disagree": 0, "too_close_to_tell": 3}, "mean_difference": 0.154, "mean_absolute_difference_as_percent_of_the_mean_size": 0.0, "mean_absolute_difference_in_changes_between_members_as_percent_of_their_mean_size": 9.4}}}, {"quantity": "shift of the named atom's line from the free molecule's, in eV", "methods_and_checks": ["Plane-wave PAW DFT in VASP 6.6.1, as the difference of total energies with and without a core hole, corrected on a surface for the hole's periodic images. Each functional takes the same structure, which r²SCAN+rVV10 in our DFT code relaxed, mostly from a learned potential's proposal. Each element's binding energies are tied to one measured line, so the functionals' agreement on their size shows little, and it's their changes between members that test them. The runs have a frozen core, and on our test molecules r²SCAN's 2p shifts of Al, Si, P and S were on average 6 to 7% larger than all-electron PySCF's, by up to 0.6 eV, and some metals' were off by as large a share or more. A small shift whose initial- and final-state parts nearly cancel can be off by a larger one. A member with unlike atoms of an element gives the sort that its note names. Unless the quantity names an element, that atom can be of another element from one member to the next, as the one that binds comes first. Outside metals each face has its own zero, its vacuum level, so a change of binding energy between faces includes that of their potentials, and spectra wouldn't show it as it stands. Members can differ in their site and coverage, and their own records have the known errors."], "members": [{"member": "HCOOH", "note": "1s of O in HCOOH, bonded to C, and to Co of the surface; counted from free HCOOH's O bonded to C", "r²SCAN": -1.82, "RPBE": -1.92, "PBEsol": -1.63}, {"member": "AcOH", "note": "1s of O in AcOH, bonded to C, and to 2 Co of the surface; counted from free AcOH's O bonded to C", "r²SCAN": -0.51, "RPBE": -0.69, "PBEsol": -0.36}, {"member": "EtCOOH", "note": "1s of O in EtCOOH, bonded to C, and to 2 Co of the surface; counted from free EtCOOH's O bonded to C; its sort is unchecked against measurements", "r²SCAN": -0.41, "RPBE": -0.6, "PBEsol": -0.28}, {"member": "tBuCOOH", "note": "1s of O in tBuCOOH, bonded to C, and to 2 Co of the surface; counted from free tBuCOOH's O bonded to C; its sort is unchecked against measurements", "r²SCAN": -0.21, "RPBE": -0.39, "PBEsol": -0.09}, {"member": "CF3COOH", "note": "1s of O in CF3COOH, bonded to C, and to 3 Co of the surface; counted from free CF3COOH's O bonded to C; its sort is unchecked against measurements", "PBEsol": -3.06}]}, {"quantity": "C 1s binding energy from the Fermi level, in eV", "methods_and_checks": ["Plane-wave PAW DFT in VASP 6.6.1, as the difference of total energies with and without a core hole, corrected on a surface for the hole's periodic images. Each functional takes the same structure, which r²SCAN+rVV10 in our DFT code relaxed, mostly from a learned potential's proposal. Each element's binding energies are tied to one measured line, so the functionals' agreement on their size shows little, and it's their changes between members that test them. The runs have a frozen core, and on our test molecules r²SCAN's 2p shifts of Al, Si, P and S were on average 6 to 7% larger than all-electron PySCF's, by up to 0.6 eV, and some metals' were off by as large a share or more. A small shift whose initial- and final-state parts nearly cancel can be off by a larger one. A member with unlike atoms of an element gives the sort that its note names. Unless the quantity names an element, that atom can be of another element from one member to the next, as the one that binds comes first. Outside metals each face has its own zero, its vacuum level, so a change of binding energy between faces includes that of their potentials, and spectra wouldn't show it as it stands. Members can differ in their site and coverage, and their own records have the known errors."], "members": [{"member": "HCOOH", "note": "1s of C in HCOOH, bonded to H and 2 O", "r²SCAN": 287.28, "RPBE": 287.23, "PBEsol": 287.34}, {"member": "AcOH", "note": "1s of C in AcOH, bonded to 2 O and C", "r²SCAN": 287.45, "RPBE": 287.3, "PBEsol": 287.49}, {"member": "EtCOOH", "note": "1s of C in EtCOOH, bonded to 2 O and C; its sort is unchecked against measurements", "r²SCAN": 287.4, "RPBE": 287.26, "PBEsol": 287.45}, {"member": "tBuCOOH", "note": "1s of C in tBuCOOH, bonded to 2 O and C; its sort is unchecked against measurements", "r²SCAN": 287.28, "RPBE": 287.16, "PBEsol": 287.34}, {"member": "CF3COOH", "note": "1s of C in CF3COOH, bonded to 2 O and C, and to Co of the surface; its sort is unchecked against measurements", "r²SCAN": 286.34, "RPBE": 286.43, "PBEsol": 286.59}], "agreement": {"margin": 0.1, "all methods": {"on_each_member's_sign": {"agree": 5, "disagree": 0}, "on_each_pair's_order": {"agree": 5, "disagree": 0, "too_close_to_tell": 5}}, "RPBE against r²SCAN": {"on_each_member's_sign": {"agree": 5, "disagree": 0}, "on_each_pair's_order": {"agree": 5, "disagree": 0, "too_close_to_tell": 5}, "mean_difference": -0.074, "mean_absolute_difference_as_percent_of_the_mean_size": 0.0, "mean_absolute_difference_in_changes_between_members_as_percent_of_their_mean_size": 24.4}, "PBEsol against r²SCAN": {"on_each_member's_sign": {"agree": 5, "disagree": 0}, "on_each_pair's_order": {"agree": 8, "disagree": 0, "too_close_to_tell": 2}, "mean_difference": 0.092, "mean_absolute_difference_as_percent_of_the_mean_size": 0.0, "mean_absolute_difference_in_changes_between_members_as_percent_of_their_mean_size": 18.4}}}, {"quantity": "shift from the substrate's own line, of a surface atom that the species has changed, in eV", "methods_and_checks": ["Plane-wave PAW DFT in VASP 6.6.1, as the difference of total energies with and without a core hole, corrected on a surface for the hole's periodic images. Each functional takes the same structure, which r²SCAN+rVV10 in our DFT code relaxed, mostly from a learned potential's proposal. Each element's binding energies are tied to one measured line, so the functionals' agreement on their size shows little, and it's their changes between members that test them. The runs have a frozen core, and on our test molecules r²SCAN's 2p shifts of Al, Si, P and S were on average 6 to 7% larger than all-electron PySCF's, by up to 0.6 eV, and some metals' were off by as large a share or more. A small shift whose initial- and final-state parts nearly cancel can be off by a larger one. A member with unlike atoms of an element gives the sort that its note names. Unless the quantity names an element, that atom can be of another element from one member to the next, as the one that binds comes first. Outside metals each face has its own zero, its vacuum level, so a change of binding energy between faces includes that of their potentials, and spectra wouldn't show it as it stands. Members can differ in their site and coverage, and their own records have the known errors."], "members": [{"member": "HCOOH", "note": "2p3/2 of surface Co bonded to 9 Co, and to O of the species; its own record has a doubt", "r²SCAN": -0.13, "RPBE": -0.14, "PBEsol": -0.13}, {"member": "AcOH", "note": "2p3/2 of surface Co bonded to 9 Co, and to O of the species; its own record has a doubt", "r²SCAN": -0.16, "RPBE": -0.24, "PBEsol": -0.24}, {"member": "EtCOOH", "note": "2p3/2 of surface Co bonded to 9 Co, and to O of the species; its own record has a doubt; its sort is unchecked against measurements", "r²SCAN": -0.17, "RPBE": -0.25, "PBEsol": -0.25}, {"member": "tBuCOOH", "note": "2p3/2 of surface Co bonded to 9 Co, and to O of the species; its own record has a doubt; its sort is unchecked against measurements", "r²SCAN": -0.17, "RPBE": -0.24, "PBEsol": -0.24}, {"member": "CF3COOH", "note": "2p3/2 of surface Co bonded to 9 Co, and to C and O of the species; its own record has a doubt; its sort is unchecked against measurements", "r²SCAN": 0.03, "RPBE": 0.01, "PBEsol": -0.01}], "agreement": {"margin": 0.1, "all methods": {"on_each_member's_sign": {"agree": 4, "disagree": 0, "too_close_to_tell": 1}, "on_each_pair's_order": {"agree": 4, "disagree": 0, "too_close_to_tell": 6}}, "RPBE against r²SCAN": {"on_each_member's_sign": {"agree": 4, "disagree": 0, "too_close_to_tell": 1}, "on_each_pair's_order": {"agree": 4, "disagree": 0, "too_close_to_tell": 6}, "mean_difference": -0.052, "mean_absolute_difference_as_percent_of_the_mean_size": 39.4, "mean_absolute_difference_in_changes_between_members_as_percent_of_their_mean_size": null}, "PBEsol against r²SCAN": {"on_each_member's_sign": {"agree": 4, "disagree": 0, "too_close_to_tell": 1}, "on_each_pair's_order": {"agree": 4, "disagree": 0, "too_close_to_tell": 6}, "mean_difference": -0.054, "mean_absolute_difference_as_percent_of_the_mean_size": 40.9, "mean_absolute_difference_in_changes_between_members_as_percent_of_their_mean_size": null}}}]}